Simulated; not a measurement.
{"formula": "Mg2SnSiP4", "space_group": "I-4", "property": "point defect", "of": {"defect": "C on P's site"}, "method": {"name": "DD-RSH-CAM supercell at one k-point, with the atoms held where r²SCAN left them after a search in PBEsol, and corrected for its size", "program": "VASP 6.6.1, with our DFT code for the band gap and the permittivities, and pydefect 0.10.1 for the correction", "known_error": "Four deep acceptors' levels were 0.4 to 1.2 eV deeper than measured."}, "notes": ["Charges from +1 to −1 were calculated, in a supercell of 48 atoms whose images lie 10.7 Å apart. There, at one mean-value k-point, away from Γ, VASP relaxed six defect structures with PBEsol, and then, with r²SCAN, the best at each charge that the defect held. A relaxation stops, often at its first step in the second functional, once it is predicted to gain under 4 meV more in the first or 8 meV in the second, and that gain is counted. One that runs out of steps may have up to 50 meV left. The size correction (after Kumagai and Oba) uses a static permittivity of 10.3 to 10.9 by axis.", "VASP then ran DD-RSH-CAM on three of the defect's structures and on the perfect cell, with the atoms held. Those are the states that were stable in r²SCAN or might become so, and the hybrid hasn't tested any other charge. The valence-band top is the perfect cell's highest level, moved by r²SCAN's step from its k-point to the true top, and the gap of 2.5 eV is DD-RSH-CAM's by our DFT code. These values leave out spin–orbit coupling, which hardly changes the ground state's gap. DD-RSH-CAM's share of exact exchange falls from 100% at short range to 12% at long range, which is the inverse of the crystal's electronic permittivity, and is half way between at 0.4 Å.", "Only the nearest neighbours are listed, so longer bonds may be left out.", "The remaining notes are on the crystal's structure and ground state.", "The gap in r²SCAN is typically 20 to 30% too narrow, by our tests."], "structure": {"cell": {"a": 5.8, "c": 10.888}, "sites": [["Mg", "2a", 0, 0, 0], ["Mg", "2c", 0, 0.5, 0.25], ["Sn", "2b", 0, 0, 0.5], ["Si", "2d", 0, 0.5, 0.75], ["P", "8g", 0.2287, 0.273, 0.8661]], "relaxed_in": "r²SCAN", "starting_structure": "a calculated one from the Open Quantum Materials Database"}, "values": {"host_band_gap_eV": 2.5, "stable_charges": [0, -1], "transition_levels": [{"charges": "0/-1", "above_valence_band_eV": 0.59, "below_conduction_band_eV": 1.91}]}, "ground_state": {"method": "r²SCAN", "program": "our DFT code", "energy_above_hull_meV_per_atom": 4, "magnetic_order": "none"}, "notes_on_the_results": {"notes": ["As the Fermi level rises through the gap, the defect's charge goes from 0 to −1. (0/−1) lies 0.59 eV above the valence-band top and 1.91 eV below the conduction-band bottom. No positive state was found to be stable in the gap.", "Counting from the valence-band top, the study from r²SCAN's energies, in HSE06's gap of 2.3 eV, has (0/−1) at 0.49 eV. That puts (0/−1) 1.85 eV below HSE06's conduction-band bottom.", "At a charge of −1, it has 1 Si at 1.84 Å, 1 Sn at 2.17 Å and 2 Mg at 2.19 to 2.22 Å, where P had 1 Si at 2.26 Å, 1 Sn at 2.52 Å and 2 Mg at 2.53 to 2.57 Å. At a charge of 0, with one unpaired electron and 56% of the atoms' spin on one C, it has 1 Si at 1.87 Å, 1 Sn at 2.20 Å and 2 Mg at 2.24 to 2.38 Å, where P had 1 Si at 2.26 Å, 1 Sn at 2.52 Å and 2 Mg at 2.53 to 2.57 Å."]}, "run_times": {"this_property": ["Our DFT code, r²SCAN DFPT permittivity and Born charges with their ground state (8 atoms, 75 k-points, further k-points of its own for the field's response): 15 s on 16 vCPUs (AMD EPYC).", "Our DFT code, RPA@r²SCAN dielectric matrix at one q-point with its ground state (8 atoms, 4 k-points, 764 empty bands, 150 eV screening cutoff): 22 s on 16 vCPUs (Intel Xeon).", "Our DFT code, DD-RSH-CAM single point (8 atoms, 4×4×4 k-mesh): 22 s on 16 vCPUs (AMD EPYC).", "Our DFT code, DD-RSH-CAM's screened stand-in single point with band energies (8 atoms, 4×4×4 k-mesh, bands at 2 k-points): 26 s on 16 vCPUs (AMD EPYC).", "Our DFT code, r²SCAN single point (8 atoms, 4×4×4 k-mesh): 6 s on 4 vCPUs (AMD EPYC).", "Our DFT code, HSE06 single point with band energies (8 atoms, 4×4×4 k-mesh, bands at 2 k-points): 41 s on 16 vCPUs (AMD EPYC).", "Our DFT code, r²SCAN single point with band energies (8 atoms, 5×5×5 k-mesh, bands at 4 k-points): 9 s on 4 vCPUs (AMD EPYC).", "Our DFT code, r²SCAN DFPT Γ-point phonons, permittivity and Born charges with their ground state (8 atoms, 75 k-points, further k-points of its own for the field's response): 23 s on 16 vCPUs (AMD EPYC).", "pydefect, finite-size charge corrections, 15 runs: 2 to 4 s each on 4 vCPUs, summing to 38 s.", "Its runs, timed or not, include those on the perfect crystal, and the semilocal search for the defect's structures."]}}